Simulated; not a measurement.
{"formula": "Li3DySe3", "space_group": "R-3", "property": "effective masses", "method": {"name": "r²SCAN without spin–orbit coupling or phonons, as the bare bands' conductivity masses, averaged over each edge's carriers at 300 K", "program": "Our DFT code and BoltzTraP2 26.3.1", "known_error": "We have no test with 4f electrons in the core, and in our tests against HSE06 with spin–orbit coupling, r²SCAN's mean masses were 8% off for the electrons of 12 semiconductors and 13% off for the holes of nine, which were mostly too light."}, "notes": ["A carrier's mass is the harmonic mean over directions.", "The distance to the next band is the least at one k-point, among the states within 0.1 eV of the edge.", "Real 4f levels, which are left out, can lie within the gap, and then take the place of a band edge.", "Coordinates of k are in the reciprocal axes of the conventional cell.", "The remaining notes are on the crystal's structure and ground state.", "Dy is calculated as trivalent, with its 4f electrons held in the core, so their moment and levels are left out. Its PAW file is pslibrary's, regenerated with an added f projector that was set by agreement with VASP.", "The gap in r²SCAN is usually too narrow, but the 4f levels that are left out, above all Pr's and Tb's, can really lie inside a wide gap, and make the real one narrower still."], "structure": {"cell": {"a": 7.286, "c": 20.124}, "sites": [["Li", "18f", 0.009, 0.3069, 0.1211], ["Dy", "6c", 0, 0, 0.3339], ["Se", "18f", 0.0041, 0.3634, 0.9174]], "relaxed_in": "r²SCAN", "starting_structure": "a calculated one from the Alexandria database"}, "values": {"electron_mass_mₑ": 1.2, "electron_masses_by_direction_mₑ": {"in the ab plane": 0.86, "along c": 4.1}, "electron_density_of_states_mass_mₑ": 3.7, "effective_density_of_conduction_states_at_300_K_per_cm3": 1.8e+20, "conduction_bottom_at": "zone-boundary point k = (0.5, 0, 0.5)", "distance_to_the_next_conduction_band_eV": 0.14, "hole_mass_mₑ": 0.7, "hole_masses_by_direction_mₑ": {"in the ab plane": 1.8, "along c": 0.32}, "hole_density_of_states_mass_mₑ": 0.96, "effective_density_of_valence_states_at_300_K_per_cm3": 2.4e+19, "valence_top_at": "Γ", "distance_to_the_next_valence_band_eV": 0.08}, "ground_state": {"method": "r²SCAN", "program": "our DFT code", "energy_above_hull_meV_per_atom": 24, "magnetic_order_without_4f_moments": "none"}, "run_times": {"this_property": ["Our DFT code, r²SCAN single point with band energies (14 atoms, 50 k-points, bands at 36 k-points): 9 s on 4 vCPUs (AMD EPYC).", "Our DFT code, r²SCAN single point with band energies, 5 runs (14 atoms, 50 k-points): from 7 s (bands at 97 k-points) to 20 s (bands at 320 k-points) on 16 vCPUs, summing to 64 s.", "BoltzTraP2, band interpolation and Boltzmann transport (14 atoms, 6 bands, 617 irreducible k-points): 28 s on 4 vCPUs (AMD EPYC).", "Together these used 20 vCPU-minutes."]}}